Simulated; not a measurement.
{"property": "migration barrier of a dopant or an impurity", "host": "ZrSiO4", "host_structure": "zircon-type", "guest": "Ge", "defect": "interstitial Ge", "charge": 4, "unpaired_electrons": 0, "choice_of_charge": "A rough first look in r²SCAN tried the charges +4, +2 and 0. This one was taken as the lowest of those over part of the gap. It needn't be the stable one at a given Fermi level.", "definition": "The highest point of the lowest path that was found on which the guest can travel without end in at least one direction, counted from the defect's lowest form (a form is a relaxed local minimum), at a fixed charge and spin. As for diffusion in equilibrium, the path needn't pass through that form, though a guest that starts there has to get out of it first. The guest may take a host atom's site while that atom stays beside it (within 3.3 Å for the lowest form, unless the path has a lower one, and about 4.7 Å on the way, or 0.3 Å more in the larger cell). It leaves out the energy to form the defect, and any trapping at others.", "method": "Plane-wave PAW DFT in our DFT code, on the host's r²SCAN lattice, with the supercell fixed and all atoms free. Forms were relaxed from many starts and joined by climbing-image elastic bands, in r²SCAN at 420 eV, in 96 sites with one mean-value k-point. The search then went on from its low forms and hops in 324 sites with the Γ point. In all it took 120 relaxations and 96 bands in r²SCAN. r²SCAN's barrier is from single points on the deciding structures, at 520 eV with one mean-value k-point. HSE06's adds to each of those the change from r²SCAN to HSE06 in the 96-site cell, where both relaxed the forms and the bands. HSE06 had no search of its own. The barrier has no spin polarisation. Single points at 420 eV, with the searches' k-points, then tested the lowest form and the highest saddle against r²SCAN's triplet and, if that lay under 2.5 eV above, against a start with opposite spins. Warnings about magnetism can come from those. A charged cell has a uniform background, and no correction, which would nearly cancel in a barrier. There is no zero-point, thermal, spin–orbit or added dispersion term.", "known_errors": "Against measured barriers of interstitials, r²SCAN missed 13 in covalent semiconductors, mostly silicon, by 0.11 eV on average (at worst 0.75 too low); 5 of H, Li and He in TiO₂, SnO₂ and In₂O₃ by 0.42 eV on average (at worst 1.15 too low); and 10 loosely measured ones, most in nitrides, by 0.43 eV on average (at worst 1.15 too low). HSE06 did about as well. None was of a halogen or in HfO₂, ZrO₂ or Al₂O₃, and a measured barrier can include trapping or be along a harder direction. The search can miss a lower form or path. A second one, with other random starts and twice the effort, moved 3 of 97 barriers by over 0.1 eV. VASP, on the same structures, came within 0.02 eV of 18 r²SCAN barriers of closed-shell defects in hosts with a gap, on average, and 0.11 at worst.", "doubts": ["Some of these results are doubtful; see the notes after them."], "migration_barrier_eV": {"r2SCAN": 1.27, "HSE06": 1.29}, "r2SCAN_barrier_is_for_travel": "along [0 0 1]", "directions": {"about": "These are r²SCAN's as relaxed, and those by extent count from form A. Directions and planes are in the conventional cell, and stand for their equivalents, which together may span more dimensions than one path does. All but the lowest had a lighter search, and so are upper bounds.", "r2SCAN_barriers_by_extent_of_travel_eV": {"along [0 0 1]": 1.27, "in all three dimensions": 2.33}}, "path": {"about": "Structures and energies here are r²SCAN's as relaxed, before the final single points, and energies count from form A. A letter stands for all of a form's copies by symmetry, and a hop may be taken either way. Up to five of the lowest forms are listed, with those on the path. Other atoms than those named may lie well off their sites.", "forms": {"A": {"r2SCAN_energy_eV": 0.0, "is": "Ge between the sites, with a displaced Si atom 3.5 Å from it. Nearest to the guest are 4 O at 1.70 to 1.83 Å."}, "B": {"r2SCAN_energy_eV": 0.64, "is": "Ge between the sites. Nearest to the guest are 6 O at 1.84 to 1.92 Å."}, "C": {"r2SCAN_energy_eV": 0.76, "is": "Ge between the sites, with a displaced Si atom 3.0 Å from it. Nearest to the guest are 5 O at 1.69 to 2.10 Å."}, "D": {"r2SCAN_energy_eV": 0.88, "is": "Ge between the sites. Nearest to the guest are 6 O at 1.73 to 2.06 Å."}, "E": {"r2SCAN_energy_eV": 1.03, "is": "Ge between the sites. Nearest to the guest are 4 O at 1.69 to 1.79 Å."}, "F": {"r2SCAN_energy_eV": 1.1, "is": "Ge on a site of Si, with a displaced Si atom 3.0 Å from it. Nearest to the guest are 4 O at 1.69 to 1.84 Å."}}, "hops": [{"hop": 1, "between": ["D", "B"], "largest_moves": "Si by 0.8 Å and O by 0.8 Å", "r2SCAN_energies_along_it_eV": [0.88, 1.27, 1.03, 0.75, 0.64], "is_the_highest": true}, {"hop": 2, "between": ["D", "A"], "largest_moves": "Si by 1.4 Å and Ge by 0.8 Å", "r2SCAN_energies_along_it_eV": [0.88, 1.03, 1.18, 1.27, 1.22, 0.66, 0.0]}], "a_sequence_of_hops_that_repeats": [1, 2, 2, 1], "at_the_highest_saddle": "Nearest to the guest are 6 O at 1.79 to 1.95 Å."}, "r2SCAN_as_relaxed_by_sites_in_the_supercell_eV": {"96": 0.76, "324": 1.27, "96, for the larger cell's form and saddle": 1.22}, "structures": {"about": "The cells are the host's r²SCAN ones. The atoms are those within 4.5 Å of the guest, in Å from it, as r²SCAN relaxed them. The saddle needn't lie beside the lowest form.", "space_group": "I4_1/amd (141)", "conventional_cell_ang": [[6.624, 0.0, 0.0], [0.0, 6.624, 0.0], [0.0, 0.0, 5.988]], "supercell_ang": [[-9.935, 9.935, 8.982], [9.935, -9.935, 8.982], [9.935, 9.935, -8.982]], "lowest_form": ["Ge 0.00 0.00 0.00", "O 0.08 -1.19 -1.20", "O -1.19 0.08 1.20", "O 1.76 -0.02 0.51", "O -0.02 1.76 -0.51", "Si -1.34 2.07 -1.53", "Si 2.07 -1.34 1.53", "O 2.14 0.84 -1.87", "O 0.84 2.14 1.88", "O -1.36 0.82 -2.55", "O 0.82 -1.36 2.55", "Zr 2.21 -1.33 -1.66", "Zr -1.33 2.21 1.66", "O -2.51 -1.41 -1.14", "O -1.41 -2.51 1.15", "Zr 2.22 2.22 0.00", "O 2.13 -2.45 0.37", "O -2.45 2.13 -0.37", "Zr -1.22 -1.24 -3.06", "Zr -1.24 -1.22 3.06", "Si -2.51 -2.51 0.00", "O 0.90 -1.24 -3.48", "O -1.24 0.90 3.48", "Si 2.09 2.05 -2.98", "Si 2.05 2.09 2.98", "O 2.07 3.29 -1.90", "O 3.29 2.07 1.90", "O -1.18 3.30 -2.54", "O 3.30 -1.18 2.54", "O -1.07 -3.30 -2.61", "O -3.30 -1.07 2.61", "O 2.08 -3.37 -1.96", "O -3.37 2.08 1.96", "O 4.18 -1.18 -1.06", "O -1.18 4.18 1.06"], "highest_saddle": ["Ge 0.00 0.00 0.00", "O -0.29 -1.73 0.32", "O -0.23 1.82 -0.29", "O -1.22 -0.26 -1.42", "O 1.53 -0.35 -1.12", "O 1.52 0.42 1.13", "O -1.29 0.38 1.41", "Si -1.59 1.87 0.74", "Si -1.80 -1.74 -0.94", "Zr 1.98 -1.88 0.86", "Zr 2.01 1.93 -0.85", "O 0.62 -1.69 2.66", "O 0.63 1.75 -2.64", "Zr -1.53 -1.74 2.28", "Si 1.79 -1.63 -2.22", "O -2.77 -1.75 0.31", "Si 1.75 1.69 2.24", "O -2.72 1.85 -0.37", "Zr -1.54 1.81 -2.33", "O 1.87 -2.82 -1.13", "O 1.86 2.88 1.14", "O -1.25 -2.90 -1.87", "O 0.61 -1.62 -3.33", "O 0.55 1.71 3.31", "O -1.54 2.91 1.92", "O 3.92 -1.58 0.32", "O 3.94 1.64 -0.30", "O -3.14 -1.52 -2.61", "O -1.47 -0.39 4.09", "O -1.46 0.45 -4.10", "O 3.05 -1.65 2.69", "O -1.45 -3.74 1.83", "O 1.85 -3.82 1.21", "O 3.07 1.71 -2.68", "Zr -1.39 -1.72 -3.83", "O 1.86 3.87 -1.19", "O -1.45 3.81 -1.82", "Si 1.81 -1.64 3.77"]}, "notes_on_the_results": {"doubts": ["r²SCAN's barrier changed by +0.51 eV from the smaller supercell to the larger, so it may not be converged in the cell's size."]}, "warnings_in_any_run_including_those_set_aside": {"cutoff_below_recommended": "The cutoff of 420 eV is below the recommended 500 eV.", "changed_orbitals": "An atom's p, d or f electrons moved to other orbitals or atoms between two SCF runs.", "neb_end_point": "The last end point is at least 0.143 eV higher than another geometry on the same side of the energy maximum, so the barrier from this end point is underestimated.", "lost_moment": "An atom or the cell lost its initial magnetic moment."}, "run_times": ["a first look at one charge, with several r²SCAN relaxations side by side, in our DFT code (97 atoms): 218 s on 16 vCPUs (AMD EPYC).", "a stretch of the search, which is many r²SCAN relaxations and elastic bands, in our DFT code, 2 runs (97 to 325 atoms): 3,069 to 4,225 s each on 16 vCPUs (AMD EPYC).", "r²SCAN single point, in our DFT code, 2 runs (97 atoms): 13 to 22 s each on 16 vCPUs (AMD EPYC).", "r²SCAN single point, at the higher cutoff and on the finer mesh, in our DFT code, 4 runs (325 atoms): 68 to 114 s each on 16 vCPUs (AMD EPYC).", "relaxations in r²SCAN and then in HSE06, in our DFT code (97 atoms): 74 s on 16 vCPUs (AMD EPYC).", "elastic bands in r²SCAN and then in HSE06, with their ends' relaxations, in our DFT code, 3 runs (97 atoms): 267 to 466 s each on 16 vCPUs (AMD EPYC).", "HSE06 single point, in our DFT code (97 atoms): 52 s on 16 vCPUs (AMD EPYC).", "r²SCAN single points that test a closed shell against spin-polarised states, in our DFT code, 3 runs (97 to 325 atoms): 56 to 328 s each on 16 vCPUs (AMD EPYC)."]}